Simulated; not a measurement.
{"material": "amorphous Ge₄₂Si₁₄Te₂₇Se₁₇", "family": "selector and phase-change alloys", "design": {"base": "Ge", "second": "Si", "second_percent": 14, "third": "Se", "third_percent": 17, "fourth": "Te", "fourth_percent": 27}, "nominal_atomic_percent": {"Ge": 42.0, "Se": 17.0, "Si": 14.0, "Te": 27.0}, "method": "One cell of this glass, which learned potentials quenched from the melt and DFT then relaxed. One cell's values scatter about the glass's. The melts were cooled under a load, which was chosen to bring six trial glasses near their measured densities. So fast a quench leaves more disorder than a real glass has, and the composition may really crystallise or unmix. VASP then calculated the cells in r²SCAN+rVV10 at one k-point, without spin. A cell counts as relaxed if no force is over 0.15 eV/Å. A learned potential proposes how the ions follow a strain or a field, and directions in which it slides are pinned. That can leave one cell's modulus a fifth too high. The moduli are Voigt's averages, an upper bound. Neighbours are counted within 0.4 Å of the sum of their covalent radii but not across four-membered rings, and their means are over the atoms. The mean bond length averages each kind of bond's median. The formation energy is from the elements' crystals and molecules, whose runs had their own cutoff and k-meshes, with no correction. The electrons' responses are plain r²SCAN's. The spectrum is of independent electrons on a finer mesh, with the empty bands raised by HSE06's shift. Tauc's line is fitted where α is 100,000 to 400,000 per cm. The index is at 1550 nm, from that spectrum alone. The index leaves out the defects' absorption, below the Tauc gap or under 0.25 eV in r²SCAN. A nearly gapless cell's index can be a fifth from the others'.", "check_against_measurements": {"summary": "Against measurements on chalcogenide films and glasses, this method's mean error, and its root-mean-square error in a change, were: density 3% low and 4% (32 cases, and 1 with no value); Young's modulus 14% low and 20% (32 cases); index 7% high and 11% (18 cases); dielectric constant κ 4% high and 24% (8 cases, and 2 with no value); Tauc gap 22% low and 29% (27 cases). Over amorphous materials of all sorts, they were 1% high and 2% for 50 bond lengths, and 1% high and 13% for 53 coordination numbers. Between like materials the Tauc gap did no better than predicting no change. There were too few cases to judge dielectric constant κ. No formation energy or thermal conductivity was compared.", "properties": {"density": {"bar": "met", "least_change_taken_as_resolved": "10%"}, "Young's modulus": {"bar": "missed, with an error in a change of 20%, against a bar of 13% and 44% for predicting no change", "least_change_taken_as_resolved": "22%"}, "refractive index": {"bar": "missed, with an error in a change of 11%, against a bar of 3.5% and 22% for predicting no change", "least_change_taken_as_resolved": "13%"}, "mean bond length": {"bar": "missed, with an error in a change of 2.7% among films, against a bar of 2% and 22% for predicting no change", "least_change_taken_as_resolved": "4%"}, "mean coordination number": {"bar": "missed, with an error in a change of 13% (15% among films), against a bar of 10% and 69% for predicting no change", "least_change_taken_as_resolved": "17%"}}, "failed": {"Tauc gap, between like materials": "an error in a change of 29%, against a bar of 9% and 24% for predicting no change"}}, "atoms_in_the_cell": {"Ge": 42, "Se": 17, "Si": 14, "Te": 27}, "density_g_per_cm3": 4.78, "youngs_modulus_gpa": 36.696, "mean_coordination": 3.06, "mean_bond_length_angstrom": 2.5, "formation_energy_ev_per_atom": 0.003, "static_dielectric_constant": 18.756, "refractive_index": 3.875, "tauc_gap_ev": 0.788, "bulk_modulus_gpa": 25.272, "shear_modulus_gpa": 14.585, "electronic_dielectric_constant": 12.732, "hse06_gap_between_levels_at_gamma_ev": 0.723, "failures": [], "structure_from_the_learned_potential": {"cubic_cell_side_angstrom": 14.276, "positions_angstrom": {"Ge": [[10.588, 2.985, 7.283], [0.222, 2.739, 7.282], [4.067, 7.091, 12.336], [10.061, 12.448, 10.1], [0.023, 13.675, 12.337], [1.725, 1.063, 12.997], [0.136, 0.459, 6.295], [2.594, 13.856, 9.47], [2.836, 9.588, 3.359], [2.773, 1.814, 10.745], [5.364, 6.601, 0.203], [5.472, 0.321, 0.791], [1.024, 7.732, 0.903], [0.229, 10.982, 7.523], [8.082, 0.619, 0.491], [0.987, 11.327, 3.377], [5.609, 11.773, 0.119], [2.52, 11.523, 10.242], [5.979, 1.94, 8.007], [4.63, 7.455, 9.934], [10.626, 7.631, 5.441], [13.324, 0.172, 10.152], [11.923, 7.946, 1.765], [2.716, 7.852, 8.441], [12.645, 4.175, 6.458], [13.76, 1.658, 2.921], [2.236, 10.606, 13.766], [1.971, 1.608, 3.018], [0.73, 11.375, 11.942], [2.388, 0.81, 5.369], [13.048, 9.93, 11.404], [12.549, 7.471, 12.446], [13.879, 10.159, 5.197], [6.656, 10.693, 7.58], [4.232, 8.971, 5.284], [7.8, 3.592, 0.054], [10.98, 0.422, 9.438], [9.75, 4.074, 3.291], [8.327, 11.679, 3.257], [6.027, 9.454, 9.647], [11.41, 9.962, 4.979], [0.403, 13.376, 8.3]], "Se": [[9.744, 1.268, 2.186], [12.954, 13.594, 0.058], [6.982, 5.373, 12.675], [5.728, 5.451, 9.179], [11.177, 6.972, 10.01], [0.245, 2.828, 13.706], [13.693, 6.093, 0.942], [7.775, 0.243, 7.523], [6.292, 8.173, 4.33], [9.998, 6.776, 3.306], [4.9, 2.543, 14.208], [5.703, 1.105, 3.12], [10.757, 8.234, 13.888], [3.651, 6.96, 6.416], [3.059, 7.537, 2.108], [3.316, 4.798, 11.938], [11.277, 0.676, 7.08]], "Si": [[10.835, 2.207, 0.366], [12.901, 7.608, 8.56], [6.604, 12.909, 8.624], [13.06, 1.53, 0.606], [12.924, 9.939, 8.973], [10.687, 10.618, 8.619], [5.427, 4.382, 11.167], [4.633, 14.147, 8.271], [9.623, 8.537, 9.132], [6.785, 9.78, 2.777], [5.106, 3.08, 2.145], [4.325, 10.752, 6.919], [2.403, 10.241, 8.208], [12.567, 6.632, 6.444]], "Te": [[14.251, 10.154, 1.161], [10.051, 11.602, 6.398], [6.931, 4.825, 2.381], [5.825, 1.91, 10.853], [8.283, 12.157, 0.587], [6.831, 8.903, 0.363], [2.808, 2.961, 6.855], [4.652, 10.758, 11.542], [1.686, 8.16, 12.655], [4.77, 11.388, 2.748], [10.751, 10.682, 2.617], [9.737, 0.968, 12.726], [14.208, 2.635, 9.915], [2.46, 14.169, 1.061], [9.971, 2.792, 9.856], [8.076, 8.675, 11.082], [0.147, 7.58, 5.029], [4.336, 13.198, 5.889], [8.617, 3.62, 5.793], [12.75, 3.952, 3.84], [7.624, 12.735, 10.942], [11.087, 11.469, 12.239], [10.412, 4.644, 0.113], [12.964, 13.888, 4.267], [2.876, 4.018, 2.825], [8.585, 7.49, 7.1], [0.717, 6.379, 9.309]]}}, "structure_relaxed_by_dft": {"cubic_cell_side_angstrom": 14.193, "positions_angstrom": {"Ge": [[10.729, 3.208, 7.355], [0.386, 2.819, 7.255], [4.031, 6.962, 12.32], [10.086, 12.498, 10.071], [0.047, 13.558, 12.269], [1.856, 0.908, 12.897], [0.136, 0.508, 6.318], [2.659, 13.708, 9.409], [2.699, 9.494, 3.21], [2.86, 1.766, 10.632], [5.32, 6.305, 0.259], [5.957, 0.435, 1.281], [0.953, 7.578, 0.799], [0.236, 10.966, 7.445], [8.355, 0.198, 0.69], [0.873, 11.33, 3.242], [5.096, 12.478, 0.277], [2.532, 11.4, 10.207], [5.968, 1.765, 7.946], [4.485, 7.285, 9.895], [10.374, 7.716, 5.395], [13.32, 0.221, 10.12], [11.828, 7.904, 1.642], [2.636, 7.767, 8.349], [12.742, 4.294, 6.402], [13.764, 1.665, 2.894], [2.228, 10.407, 13.657], [2.039, 1.517, 2.98], [0.706, 11.243, 11.85], [2.392, 0.748, 5.34], [12.941, 9.825, 11.267], [12.451, 7.372, 12.221], [13.71, 10.235, 5.117], [6.528, 10.479, 7.732], [4.083, 8.838, 5.145], [7.792, 3.544, 0.107], [10.985, 0.581, 9.466], [9.734, 4.18, 3.412], [8.198, 11.472, 3.056], [5.888, 9.273, 9.801], [11.249, 10.022, 4.924], [0.451, 13.32, 8.28]], "Se": [[9.931, 1.079, 2.282], [12.8, 13.531, 0.014], [6.959, 5.283, 12.585], [5.63, 5.323, 9.138], [10.884, 6.945, 9.722], [0.382, 2.739, 13.549], [13.501, 5.965, 0.801], [7.847, 0.187, 7.295], [6.135, 7.991, 4.217], [9.834, 6.82, 3.268], [4.989, 2.331, 0.136], [5.743, 1.327, 3.528], [10.677, 8.184, 13.686], [3.487, 6.834, 6.297], [3.024, 7.446, 1.98], [3.303, 4.616, 12.001], [11.306, 0.884, 7.106]], "Si": [[10.836, 2.221, 0.437], [12.714, 7.65, 8.424], [6.746, 12.828, 8.508], [13.065, 1.541, 0.571], [12.784, 9.952, 8.845], [10.585, 10.724, 8.505], [5.394, 4.265, 11.153], [4.666, 13.868, 8.153], [9.453, 8.71, 9.114], [6.724, 9.527, 2.609], [5.107, 3.146, 2.289], [4.262, 10.584, 6.777], [2.4, 10.151, 8.166], [12.377, 6.69, 6.345]], "Te": [[14.073, 10.014, 1.074], [9.895, 11.733, 6.302], [6.932, 4.871, 2.443], [5.903, 1.811, 10.765], [7.946, 11.798, 0.34], [7.028, 8.371, 0.408], [3.002, 2.87, 6.799], [4.645, 10.745, 11.612], [1.614, 8.011, 12.466], [4.721, 11.19, 2.638], [10.697, 10.672, 2.485], [9.541, 1.106, 12.734], [0.016, 2.695, 9.867], [2.414, 13.899, 1.08], [10.09, 3.033, 9.917], [8.021, 8.701, 11.154], [14.14, 7.615, 4.803], [4.401, 13.001, 5.733], [8.709, 4.013, 6.024], [12.862, 4.041, 3.778], [7.621, 12.679, 10.859], [10.987, 11.319, 12.182], [10.344, 4.654, 0.235], [12.915, 13.815, 4.291], [2.792, 4.0, 2.772], [8.06, 8.064, 7.064], [0.569, 6.393, 9.247]]}}, "run_times": ["melt and quench on a learned NEP in LAMMPS, and an anneal on PET-MAD-S 1.6, 6 runs (100 atoms): 1,111 to 1,126 s each on 4 vCPUs (AMD EPYC).", "r²SCAN+rVV10 relaxation in VASP, 6 runs (100 atoms): 386 to 957 s each on 16 vCPUs (AMD EPYC, Intel Xeon).", "r²SCAN response to a field in VASP, 3 runs (100 atoms): 1,345 to 1,842 s each on 16 vCPUs (Intel Xeon).", "r²SCAN+rVV10 force constants in VASP, 3 runs (100 atoms): 483 to 786 s each on 16 vCPUs (AMD EPYC).", "r²SCAN+rVV10 elastic constants in VASP, 6 runs (100 atoms): 555 to 805 s each on 16 vCPUs (AMD EPYC, Intel Xeon).", "HSE06 levels in VASP, 4 runs (100 atoms): 135 to 186 s each on 16 vCPUs (AMD EPYC).", "r²SCAN optical spectrum in VASP, 4 runs (100 atoms): 369 to 528 s each on 16 vCPUs (AMD EPYC, Intel Xeon).", "r²SCAN response to a field in VASP, with no result: 64 s on 16 vCPUs (AMD EPYC)."]}